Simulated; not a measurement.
{"formula": "La3SbS6", "space_group": "Cmc2_1", "property": "point defect", "of": {"defect": "La vacancy", "site": ["La", "8b", 0.186, 0.3979, 0.0814]}, "method": {"name": "HSE06 supercell at one k-point, with the atoms held where r²SCAN+rVV10 left them after a search in PBEsol, and corrected for its size", "program": "VASP 6.6.1, with our DFT code for the band gap and the permittivities, and pydefect 0.10.1 for the correction"}, "notes": ["Charges from +3 to −3 were calculated, in a supercell of 60 atoms whose images lie 11.3 Å apart. There, at one mean-value k-point, away from Γ, VASP relaxed 63 defect structures with PBEsol, and then, with r²SCAN+rVV10, the best at each charge that the defect held. A relaxation stops, often at its first step in the second functional, once it is predicted to gain under 4 meV more in the first or 8 meV in the second, and that gain is counted. One that runs out of steps may have up to 50 meV left. The size correction (after Kumagai and Oba) uses a static permittivity of 14 to 35 by axis. Of two sites it is on the one that is lowest at a charge of −3, by 0.78 eV in PBEsol. Its other charges were started only there, and on another site its levels may differ.", "Only the nearest neighbours are listed, so longer bonds may be left out.", "The remaining notes are on the crystal's structure and ground state.", "The gap in r²SCAN+rVV10 is typically 20 to 30% too narrow, by our tests."], "structure": {"cell": {"a": 11.065, "b": 13.846, "c": 7.078}, "sites": [["La", "4a", 0, 0.0998, 0], ["La", "8b", 0.186, 0.3979, 0.0814], ["Sb", "4a", 0, 0.326, 0.6091], ["S", "4a", 0, 0.2699, 0.2306], ["S", "4a", 0, 0.4849, 0.8358], ["S", "8b", 0.162, 0.2412, 0.7846], ["S", "8b", 0.1638, 0.024, 0.2892]], "relaxed_in": "r²SCAN+rVV10", "starting_structure": "a calculated one from the Alexandria database"}, "values": {"host_band_gap_eV": 1.99, "stable_charges": null, "transition_levels": [{"charges": "+3/-1", "above_valence_band_eV": null, "below_conduction_band_eV": null}, {"charges": "-1/-3", "above_valence_band_eV": null, "below_conduction_band_eV": null}]}, "ground_state": {"method": "r²SCAN+rVV10", "program": "our DFT code", "energy_above_hull_meV_per_atom": 49, "magnetic_order": "none"}, "notes_on_the_results": {"notes": ["VASP then ran HSE06 on six of the defect's structures and on the perfect cell, with the atoms held. Those are the states that were stable in r²SCAN or might become so, and the hybrid hasn't tested any other charge. The valence-band top is the perfect cell's highest level, moved by r²SCAN's step from its k-point to the true top, and the gap of 2.0 eV is HSE06's by our DFT code. These values leave out spin–orbit coupling, which narrows the ground state's gap by 0.02 eV.", "The study in r²SCAN has these doubts. At a charge of +1 the search missed a lower structure, that of the next charge, so its energy and levels aren't settled. Whether a charge more positive than −2 is stable isn't known, since that turns on an energy that this method can't give. The hybrid ran only on its structures, so a level beside a charge of +1 isn't settled here either.", "As the Fermi level rises through the gap, the defect's charge seems to go from +3 to −1, then −3. (+3/−1) isn't settled, and came out 0.72 eV above the valence-band top and 1.27 eV below the conduction-band bottom. It takes more than one electron at once (negative U), and there the charge +2 lies 0.09 eV higher, +1 lies 0.10 eV higher and 0 lies 0.43 eV higher. (−1/−3) isn't settled: at a charge of −2, the search for a trapped hole found only one that has at most a quarter of its orbital on any one atom, and whose depth this method can't give. Such a carrier can still be a small polaron that one atom shares with its neighbours. By r²SCAN or r²SCAN+rVV10, with the self-interaction taken out, most that we examined had over two thirds of their orbital on seven atoms. Whatever that state's energy, the charges −1 and −3 cross 0.87 eV above the valence-band top and 1.12 eV below the conduction-band bottom. The charge of −1 may not be stable at all, since the state at a charge of −2 may lie lower.", "Counting from the valence-band top, the study from r²SCAN+rVV10's energies, in the same gap, has (+3/+2) at 0.42 eV; (+2/−1) at 0.62 eV; (−1/−3) unsettled at 0.66 eV. Not all of that study's levels are settled.", "At a charge of −3, its 7 nearest S (at first 2.82 to 3.18 Å away) move by up to 0.2 Å outwards. At a charge of −1, one S atom nearby moves 2.0 Å, and then has 1 S at 2.07 Å. At a charge of +3, one S atom nearby moves 3.4 Å, and then has 1 Sb at 2.67 Å, 3 La at 2.88 to 3.04 Å and 1 S at 3.18 Å, while one other S atom moves 3.1 Å towards the site, and 3 atoms have between them formed 2 S–S bonds of 2.09 Å.", "At a charge of +3, +1 and −1 at least one starting structure didn't settle, or rearranged the whole cell, and is left out. At a charge of −1 or above, the vacancy's holes can bond the anions around it in many ways. So further starting structures brought those anions together, or moved one towards the empty site. The most promising new structures, if any, were also relaxed in r²SCAN+rVV10, and count where it finds them clearly lower. A still lower one isn't ruled out. Much of the conduction-band bottom lies on La, whose 4f levels r²SCAN+rVV10 misplaces, so the defect's levels are less sure than usual."], "on_the_method": {"known_error": "This sort of defect wasn't checked systematically, but donors' levels deeper than 0.1 eV were 0.3 eV from measured ones on average, and anion vacancies' 0.5 eV."}}, "run_times": {"this_property": ["Our DFT code, r²SCAN single point (20 atoms, 16 k-points): 22 s on 4 vCPUs (AMD EPYC).", "Our DFT code, r²SCAN single point (20 atoms, 90 k-points): 33 s on 16 vCPUs (Intel Xeon).", "Our DFT code, r²SCAN single point with band energies, 2 runs (20 atoms, 16 k-points): 20 s (bands at 40 k-points) and 33 s (bands at 48 k-points) on 16 vCPUs (AMD EPYC).", "Our DFT code, HSE06 single point with band energies (20 atoms, 16 k-points, bands at 4 k-points): 3.6 min on 16 vCPUs (AMD EPYC).", "Our DFT code, r²SCAN single point with band energies (20 atoms, 36 k-points, bands at 4 k-points): 49 s on 4 vCPUs (Intel Xeon).", "Our DFT code, r²SCAN DFPT Γ-point phonons, permittivity and Born charges with their ground state (20 atoms, 32 k-points, further k-points of its own for the field's response): 68 s on 16 vCPUs (AMD EPYC).", "pydefect, finite-size charge corrections, 83 runs: 2 to 8 s each on 4 vCPUs (AMD EPYC), summing to 3.6 min.", "Its runs, timed or not, include those on the perfect crystal, and the semilocal search for the defect's structures."]}}